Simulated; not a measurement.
{"formula": "MnNiPd3", "space_group": "Cmcm", "property": "magnetic ground state among collinear orders", "method": {"name": "r²SCAN", "program": "dft", "known_error": "On metals of V to Ni other than oxides and halides in our tests, it told rightly whether a magnet has a net moment or is an antiferromagnet in 82 of 96, made strong magnets' net moments 14% too large on average, and gave moments to 13 of 22 that have no magnetic order. Its competing phases and elements may have used any of our builds. Put on one zero, their energies agreed within 0.13 meV per atom in nine of ten, but about one magnetic run in fifty ended in another state."}, "notes": ["The moments are spins alone, and a site's is that within a sphere whose radius is about 0.4 of its atom's shortest bond.", "A label such as Pd1 counts that element's sites, in the structure's order.", "Plain r²SCAN's moments in the antiferromagnetic metals that we tested were about right where the measured ones are large, but 1 to 2 μB too high where those are about 2 μB or less. Plain r²SCAN also gives moments, small or large, to many metals that have no magnetic order."], "caution": "Some of these results are doubtful; see the notes after them.", "structure": {"cell": {"a": 3.895, "b": 18.463, "c": 3.895}, "sites": [["Mn", "4c", 0, 0.1513, 0.25], ["Ni", "4c", 0, 0.3484, 0.25], ["Pd", "4c", 0, 0.5545, 0.25], ["Pd", "4c", 0, 0.7501, 0.25], ["Pd", "4c", 0, 0.9445, 0.25]], "relaxed_in": "r²SCAN", "starting_structure": "a calculated one from the Alexandria database"}, "values": {"magnetic_order": "antiferromagnetic", "kind_of_order_is_decided_in_this_method": true, "net_moment_μB_per_formula_unit": 0.0, "site_moments_μB": {"Mn": [4.01, -4.01], "Ni": [0.95, -0.95], "Pd1": [0.26, -0.26], "Pd3": [0.28, -0.28]}, "list_of_orders": [{"order": "the ground state's order (spins opposed in none of the Mn–Mn pairs at 3.90 Å, all at 4.59 Å and none at 5.89 Å)", "energy_meV_per_magnetic_atom": -12.4}, {"order": "spins opposed in none of the Mn–Mn pairs at 3.90 Å, all at 4.59 Å and all at 5.89 Å", "energy_meV_per_magnetic_atom": -5.8}, {"order": "parallel spins", "energy_meV_per_magnetic_atom": 0}, {"order": "spins opposed in none of the Mn–Mn pairs at 3.90 Å, none at 4.59 Å and all at 5.89 Å", "energy_meV_per_magnetic_atom": 8.8}, {"order": "spins opposed in all of the Mn–Mn pairs at 3.90 Å, half at 4.59 Å and half at 5.89 Å", "energy_meV_per_magnetic_atom": 32}]}, "ground_state": {"method": "r²SCAN", "program": "dft", "energy_above_hull_meV_per_atom": 47}, "notes_on_the_results": {"notes": ["By their coarse meshes of k-points, the list's energies can be several meV off.", "Spins are parallel out to 2.75 Å, and opposed in all of the Mn–Ni pairs at 3.64 Å and in none of the Mn–Mn pairs at 3.90 Å. The spins form (010) layers 3.6 to 5.6 Å apart, two up and two down.", "This is the lowest state found from nine collinear starts. The list's distances and energies, per Mn or Ni atom, are from rougher runs with fewer k-points, on the structure relaxed from parallel spins. With the two compared states relaxed and with the full k-points, this state lies 13.6 meV per Mn or Ni atom below parallel spins. The list leaves out further states, from +33 up."]}}